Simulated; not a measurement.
{"formula": "HfPd6Ge", "space_group": "Cmmm", "property": "relaxed structure and formation energy", "method": {"name": "r²SCAN", "program": "dft", "known_error": "On alloys and other crystals with few anions or none in our tests, it missed measured formation enthalpies by 0.05 eV per atom and volumes by 1.5% on average. Its competing phases and elements may have used any of our builds. Put on one zero, their energies agreed within 0.13 meV per atom in nine of ten, but about one magnetic run in fifty ended in another state."}, "notes": ["A learned potential took the relaxation's first steps, and DFT finished it. No distortion of lower symmetry was looked for, except any that an order of spins or orbitals brings, so the crystal may be unstable against one.", "The values with spin–orbit coupling rest on a further run, with no atom moved. All the others leave it out.", "The hull is built from a list of measured and predicted phases of these elements, in the same method. Most of those were relaxed by a learned potential and then loosely by DFT, which in a few left the potential's cell as it was.", "In our tests the cohesive energies of 22 transition metals missed by 0.4 eV per atom on average, and a compound carries its elements' errors in proportion.", "The states at the Fermi level are averaged over about 0.1 eV.", "A label such as Pd1 counts that element's sites, in the structure's order.", "The formation energy is relative to hcp Hf, fcc Pd (ferromagnetic in r²SCAN, unlike the real metal; the moments lower that metal by about 10 meV per Pd atom) and diamond Ge.", "Our list of phases has no other structure of this formula, so none was compared."], "values": {"formation_energy_eV_per_atom": -0.596, "energy_above_hull_meV_per_atom": 69, "cohesive_energy_eV_per_atom": 4.95, "band_gap_eV": 0.0, "states_at_fermi_level_per_eV_per_atom": 0.23, "unenhanced_sommerfeld_coefficient_mJ_per_K2_per_mol_of_atoms": 0.55, "density_g_per_cm3": 12.02, "volume_Å3_per_atom": 15.37, "magnetic_order": "none", "formation_energy_with_spin_orbit_eV_per_atom": -0.594, "band_gap_with_spin_orbit_eV": 0.0, "states_at_fermi_level_with_spin_orbit_per_eV_per_atom": 0.23, "dimensions_of_bonding": 3, "is_polar": false, "nearest_neighbours_Å": {"Pd–Ge": 2.61, "Hf–Pd": 2.71, "Pd–Pd": 2.76}, "neighbours": {"Hf": "12 Pd (4 at 2.71, 4 at 2.78 and 4 at 2.90 Å) [cuboctahedron]", "Pd1": "8 Pd (4 at 2.76 and 4 at 2.85 Å), 2 Hf at 2.78 Å and 2 Ge at 2.78 Å [cuboctahedron]", "Pd2": "2 Ge at 2.61 Å, 8 Pd (2 at 2.79, 2 at 2.80 and 4 at 2.85 Å) and 2 Hf at 2.90 Å [cuboctahedron]", "Pd3": "2 Hf at 2.71 Å, 8 Pd (4 at 2.76, 2 at 2.79 and 2 at 2.80 Å) and 2 Ge at 2.98 Å [cuboctahedron]", "Ge": "12 Pd (4 at 2.61, 4 at 2.78 and 4 at 2.98 Å) [cuboctahedron]"}, "shortest_distances_of_other_pairs_Å": {"Hf–Ge": 3.81, "Hf–Hf": 3.98, "Ge–Ge": 3.98}, "lowest_mixture_of_other_formulas": [{"formula": "HfPd5Ge", "space_group": "P4/mmm", "share_of_atoms": 0.583, "formation_energy_eV_per_atom": -0.74, "structure_is_from": "Alexandria"}, {"formula": "HfPd5", "space_group": "Cmmm", "share_of_atoms": 0.25, "formation_energy_eV_per_atom": -0.64, "structure_is_from": "the Materials Project"}, {"formula": "Pd3Ge", "space_group": "Pnma", "share_of_atoms": 0.167, "formation_energy_eV_per_atom": -0.439, "structure_is_by_analogy": true}], "energy_above_that_mixture_meV_per_atom": 69}, "structure": {"cell": {"a": 7.614, "b": 8.111, "c": 3.981}, "sites": [["Hf", "2a", 0, 0, 0], ["Pd", "4e", 0.25, 0.25, 0], ["Pd", "4h", 0.2778, 0, 0.5], ["Pd", "4j", 0, 0.2259, 0.5], ["Ge", "2b", 0.5, 0, 0]], "relaxed_in": "r²SCAN", "before_relaxation": {"source": "a calculated one from the Alexandria database", "space_group": "Cmmm", "cell": {"a": 7.828, "b": 8.062, "c": 3.985}, "sites": [["Hf", "2a", 0, 0, 0], ["Pd", "4e", 0.25, 0.25, 0], ["Pd", "4h", 0.2624, 0, 0.5], ["Pd", "4j", 0, 0.2378, 0.5], ["Ge", "2b", 0.5, 0, 0]]}}, "notes_on_the_results": {"notes": ["No lower state came from starting with parallel spins.", "Its electrons could fill whole bands, but these overlap the next by at least 1.41 eV."]}, "run_times": {"relaxation_and_ground_state": ["The learned potential PET-MAD, first guess at the structure, which DFT may not use (8 atoms): 11 s on 4 vCPUs (AMD EPYC).", "r²SCAN single point, 5 runs (8 atoms): from 9 s (250 k-points, light settings) to 21 s (792 k-points) on 4 vCPUs (AMD EPYC), summing to 72 s.", "r²SCAN relaxation, 2 runs (8 atoms): 14 s (792 k-points, 5 steps) and 15 s (300 k-points, 7 steps) on 16 vCPUs (AMD EPYC).", "r²SCAN single point with band energies (8 atoms, 350 k-points, bands at 283 k-points): 11 s on 16 vCPUs (AMD EPYC).", "r²SCAN single point with density of states (8 atoms, 192 k-points, 1,536-point k-mesh for the density of states): 12 s on 16 vCPUs (AMD EPYC).", "r²SCAN+SOC single point with density of states (8 atoms, 192 k-points, 1,536-point k-mesh for the density of states): 33 s on 16 vCPUs (AMD EPYC).", "Together these used 28 vCPU-minutes."]}}